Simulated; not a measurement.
{"formula": "CuScSnS3", "space_group": "P2_1/m", "property": "orbital make-up of the electronic states", "method": {"name": "r²SCAN, with Löwdin's projections of the states", "program": "our DFT code", "known_error": "In our tests on 61 crystals, our DFT code and VASP agreed within 0.05 eV on a centre and 1 point on a share nine times in ten, but another choice of orbitals often changes a share by 10 to 60% of itself, and typically moves a centre by 0.1 eV, or by 0.3 for an early metal's d and 0.7 for a metal's p."}, "notes": ["Our DFT code projects the states on free atoms' orbitals, made orthogonal by Löwdin's method, and our own script averages over energy, so counts and shares are approximate.", "A shell's centre is the mean energy of the middle 80% of its filled states, over all its element's atoms, and its marks are the means around their 10% and 90% points. Its count includes its share of the bonds, so a formally empty shell has one too.", "Energies are from the valence-band top, and states are counted down to −12 eV, or −17 for Sc 3d, Sn 5s, Sn 5p and S 3p. A shell may have gaps between its marks, so its centre is a mean and needn't be a level. Weight in a distant band can pull a mark far out, and the centre too.", "The shares of the highest filled and the lowest empty state are means over any states that are degenerate with them. Those within 0.3 eV can differ, since a flatter band nearby can outweigh that state.", "The rest of the states lies in shells that aren't named, such as most elements' outer s, or in no orbital, as between the atoms. Most metals' empty p shells aren't projected on, so their neighbours' counts and shares take in part of that weight.", "The d shell of Sc is wide enough to take in part of the neighbours' states, so its weight in the filled states can be too high.", "These states are calculated without spin–orbit coupling, which would split Sn 5p.", "The remaining notes are on the crystal's structure and ground state.", "r²SCAN puts Cu's and Ag's filled d levels too high, so such a compound's gap is typically 0.6 to 1.1 eV too narrow, and can close."], "caution": "The crystal's structure or ground state is in some doubt; see the notes after the results.", "structure": {"cell": {"a": 7.917, "b": 3.778, "c": 8.392, "beta": 104.85}, "sites": [["Cu", "2e", 0.085, 0.25, 0.0871], ["Sc", "2e", 0.6774, 0.25, 0.6667], ["Sn", "2e", 0.2023, 0.25, 0.7315], ["S", "2e", 0.1109, 0.25, 0.3688], ["S", "2e", 0.5574, 0.25, 0.3434], ["S", "2e", 0.7715, 0.25, 0.9791]], "relaxed_in": "r²SCAN", "starting_structure": "a calculated one from the Open Quantum Materials Database"}, "values": {"filled_shells": {"Cu 3d": {"electrons_per_atom": 9.7, "centre_eV": -2.33, "lower_mark_eV": -4.1, "upper_mark_eV": -0.9}, "Sc 3d": {"electrons_per_atom": 1.7, "centre_eV": null, "lower_mark_eV": null, "upper_mark_eV": -1.2}, "Sn 5s": {"electrons_per_atom": 1.9, "centre_eV": -5.91, "lower_mark_eV": -8.8, "upper_mark_eV": -1.5}, "Sn 5p": {"electrons_per_atom": 1.5, "centre_eV": null, "lower_mark_eV": null, "upper_mark_eV": -1.9}, "S 3p": {"electrons_per_atom": 4.8, "centre_eV": -3.49, "lower_mark_eV": -5.7, "upper_mark_eV": -1.2}}, "shares_within_0.3_eV_of_the_valence_band_top_percent": {"S 3p": 47, "Cu 3d": 41, "Sc 3d": 5, "Sn 5s": 3, "Sn 5p": 2, "the rest": 2}, "shares_within_0.3_eV_of_the_conduction_band_bottom_percent": {"Sc 3d": 70, "Sn 5p": 11, "S 3p": 8, "Cu 3d": 2, "the rest": 10}, "shares_of_the_highest_filled_state_percent": {"S 3p": 50, "Cu 3d": 44, "Sc 3d": 3, "Sn 5p": 2, "the rest": 1}, "shares_of_the_lowest_empty_state_percent": {"Sc 3d": 73, "S 3p": 8, "Sn 5p": 5, "Cu 3d": 2, "the rest": 13}}, "ground_state": {"method": "r²SCAN", "program": "our DFT code", "energy_above_hull_meV_per_atom": 62, "magnetic_order": "none"}, "notes_on_the_results": {"notes": ["Part of Sc 3d lies far down, among the s bands, which pull its lower mark down to −10.2 eV, and can pull its centre too, which comes out at −3.51 eV, so neither is given as a value.", "Part of Sn 5p lies far down, among the s bands, which pull its lower mark down to −13.4 eV, and can pull its centre too, which comes out at −5.48 eV, so neither is given as a value.", "The remaining notes are on the crystal's structure and ground state.", "The crystal's relaxation moved far from the starting structure."]}, "run_times": {"this_property": ["Our DFT code, r²SCAN single point with density of states (12 atoms, 84 k-points, 840-point k-mesh for the density of states): 22 s on 16 vCPUs (Intel Xeon)."]}}